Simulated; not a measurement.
{"formula": "K2V3Br8", "space_group": "C2/m", "property": "band gap", "method": {"name": "HSE06, without phonons or spin–orbit coupling", "program": "dft", "known_error": "In our tests on 44 magnetic insulators of 3d metals, HSE06 missed the measured gap, mostly an edge of absorption, by 0.7 eV on average, and was usually too wide."}, "notes": ["HSE06's band edges were sought on its k-mesh, at points where the ground state's bands lie at or near their edges, and where its own levels pointed to a narrower gap. So a place that symmetry doesn't fix is usually taken from those bands, and is only rough.", "Excitations within a partly filled d shell can absorb light far below this gap.", "Coordinates of k are in the reciprocal axes of the conventional cell.", "The remaining notes are on the crystal's structure and ground state.", "r²SCAN+U+rVV10 can choose the wrong magnetic order, or give one to a crystal that really has none."], "caution": "The crystal's structure or ground state is in some doubt; see the notes after the results.", "values": {"band_gap_eV": 4.03, "gap_type": "direct", "valence_top_at": "near k = (0.14, 0.54, 0.19)", "conduction_bottom_at": "near k = (0.14, 0.54, 0.19)", "least_direct_gap_eV": 4.03, "sizes_of_the_largest_moments_within_atomic_spheres_μB": {"V": 2.59}}, "structure": {"cell": {"a": 15.612, "b": 7.746, "c": 6.791, "beta": 107.12}, "sites": [["K", "4i", 0.2588, 0, 0.8293], ["V", "2a", 0, 0, 0], ["V", "4h", 0, 0.2543, 0.5], ["Br", "4i", 0.0987, 0, 0.3962], ["Br", "4i", 0.3941, 0, 0.5604], ["Br", "8j", 0.0972, 0.2398, 0.8922]], "relaxed_in": "r²SCAN+U+rVV10 (U = 1 eV on V)", "starting_structure": "a calculated one from the Alexandria database"}, "ground_state": {"method": "r²SCAN+U+rVV10", "program": "dft", "energy_above_hull_meV_per_atom": 41, "band_gap_eV": 2.99, "magnetic_order": "ferrimagnetic", "kind_of_order_is_decided_in_this_method": false}, "notes_on_the_results": {"notes": ["Both edges belong to the majority spin.", "The valence bands are as high at a point near k = (0.63, 0.5, −0.31), to within 0.01 eV.", "The conduction bands are as low at a point near k = (0.46, 0, 0.37), to within 0.01 eV.", "The remaining notes are on the crystal's structure and ground state.", "In its magnetic order, a distortion shifts atoms by up to 0.01 Å, which is averaged out in the structure that is given."]}, "run_times": {"this_property": ["HSE06 single point with band energies (13 atoms, 24 k-points, bands at 8 k-points, spin-polarised): 1.8 min on 16 vCPUs (Intel Xeon)."]}}